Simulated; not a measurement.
{"formula": "BaB4S7", "space_group": "Pmn2_1", "property": "quasiparticle band gap", "method": {"name": "G₀W₀ from r²SCAN, without phonons or spin–orbit coupling, but for the values that name the coupling", "program": "dft", "known_error": "In our tests on 44 semiconductors without heavy atoms, none an oxide, G₀W₀ from r²SCAN missed the measured band gap by 0.15 eV on average, and was more often too wide."}, "notes": ["For the gap with spin–orbit coupling, each band edge is moved as the coupling moves it in r²SCAN.", "Excitons absorb light below this gap: by some tens of meV in a covalent semiconductor, by up to several tenths of an eV in an oxide, and by 1 to 4 eV where molecular ions or separate groups, such as NO₂⁻ or VO₄³⁻, hold them.", "The DFT code gives the quasiparticle levels, and our own scripts extrapolate them in plane waves and k-points and interpolate them onto a denser mesh of k-points."], "structure": {"cell": {"a": 13.388, "b": 5.581, "c": 5.38}, "sites": [["Ba", "2a", 0, 0.1987, 0], ["B", "4b", 0.1243, 0.6715, 0.4076], ["B", "4b", 0.248, 0.1761, 0.4302], ["S", "2a", 0, 0.8093, 0.5247], ["S", "4b", 0.1284, 0.7126, 0.0527], ["S", "4b", 0.1283, 0.3415, 0.5037], ["S", "4b", 0.2371, 0.8459, 0.5536]], "relaxed_in": "r²SCAN", "starting_structure": "a calculated one from the Alexandria database"}, "values": {"band_gap_eV": 4.27, "gap_type": "direct", "valence_top_at": "Γ", "conduction_bottom_at": "Γ", "least_direct_gap_eV": 4.27, "numerical_error_eV": 0.06, "quasiparticle_weight_at_valence_top": 0.79, "quasiparticle_weight_at_conduction_bottom": 0.81, "gap_between_the_same_states_in_r²SCAN_eV": 3.16, "gap_between_the_same_states_with_bare_exchange_eV": 9.9, "band_gap_with_spin_orbit_eV": 4.26, "least_direct_gap_with_spin_orbit_eV": 4.26}, "ground_state": {"method": "r²SCAN", "program": "dft", "energy_above_hull_meV_per_atom": 15, "band_gap_eV": 3.16, "magnetic_order": "none"}, "notes_on_the_results": {"notes": ["On 18 k-points, with the screening and the empty bands cut off at 100 eV, G₀W₀'s gap is an unconverged 4.06 eV. Extrapolating the mesh, from 8 and 18 points, changes that by 0.00 eV. Extrapolating the basis, by runs with harder PAW files and cutoffs of up to 260 eV on a coarser mesh, and by a remainder that is fitted to higher cutoffs in small cells, changes it by +0.21 eV. The numerical error is about ±0.06 eV, mostly from the basis.", "Spin–orbit coupling changes r²SCAN's gap by under 0.02 eV."]}, "run_times": {"this_property": ["G₀W₀@r²SCAN quasiparticle energies with their ground state, 4 runs (24 atoms): from 20 s (2 k-points, 977 bands, 100 eV screening cutoff) to 3.7 min (2 k-points, 1,999 bands, 165 eV screening cutoff) on 4 vCPUs (Intel Xeon), summing to 7.8 min.", "G₀W₀@r²SCAN quasiparticle energies with their ground state (24 atoms, 18 k-points, 977 bands, 100 eV screening cutoff): 65 s on 16 vCPUs (Intel Xeon).", "G₀W₀@r²SCAN quasiparticle energies with their ground state (24 atoms, 2 k-points, 3,891 bands, 260 eV screening cutoff): 52 s on 60 vCPUs (Intel Xeon).", "r²SCAN single point with band energies, 2 runs (24 atoms, 24 k-points): 13 s (bands at 1 k-point) and 19 s (bands at 6 k-points) on 4 vCPUs (Intel Xeon).", "r²SCAN+SOC single point with band energies (24 atoms, 24 k-points, with a search for the band edges over many further k-points): 40 s on 16 vCPUs (Intel Xeon).", "Together these used 1.9 vCPU-hours."]}}